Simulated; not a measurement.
{"material": "amorphous SiO₂/largely crystalline HfO₂ with an oxide layer of In", "family": "dipole layers between amorphous silica and largely crystalline hafnia", "design": {"dopant": "In", "codopant": null, "share": 50}, "added_cations_1e14_per_cm2": {"In": 7.26}, "method": "Learned potentials made this structure. NEP89 quenched the two films, and PET-MAD relaxed them, and then, with every mass set to 25 u, melted the middle of the stack at 5000 K, held it at 3200 K for 4.5 ps, cooled it to 1400 K in 9 ps and then to 100 K, and relaxed it. r²SCAN at 500 eV (PAW, Γ point, dipole correction) then relaxed it for up to 12 steps, towards 0.12 eV/Å. Atoms tagged 0 stayed where the potentials put them, and those tagged 2 moved as one body. The undoped stacks' and crystalline oxides' values were calculated beforehand in the DFT code, with the same PAW files. A threshold shift is the vacuum step of a blank, which is the same stack with a layer of HfO₂, less this stack's.", "check_against_measurements": "This method missed its check: for six elements, differences between mean shifts were 0.32 V off, where 0.25 was allowed and predicting no change gives 0.44. That supports a large change's direction, and not its size. The other quantities are unchecked. No measured shift was compared for In.", "limits": "There is no silicon channel, gate metal or fixed charge, and the layer was put at the interface by hand. The potentials have no explicit long-range electrostatics. PET-MAD's energies favour large dipoles more than r²SCAN's do, so it probably exaggerates differences between layers. The slab's free faces can set its gap. The melt's height is fixed by an assumed volume for each oxide, which the added thickness mostly repeats.", "note": "This is one small glass. Its step scatters from glass to glass by 0.6 to 1.2 V, depending on the layer, so only the mean of many is a prediction. A state's shares are as the DFT code divides it among the atoms, and another division would give other shares.", "zero_of_the_shifts": "The blank only adds HfO₂ to HfO₂, which should shift nothing, yet its vacuum step lies 0.26 ± 0.05 V from that of the stack with no layer, for an unknown cause. So the zero of these shifts is unsure by about that much, and those from the blank were mostly more negative than the measured ones. This layer's mean shift is negative from the blank and positive from the stack with no layer, so the calculation doesn't show which way it moves a threshold.", "threshold_shift_of_all_cells_V": {"mean": -0.026, "standard_error": 0.066, "cells": 124, "mean_from_the_stack_with_no_layer": 0.25}, "r2SCAN": {"vacuum_step_hafnia_less_silica_eV": -2.032, "slab_gap_eV": 2.925, "highest_filled_state_shares": {"Si": 0.02, "O": 0.95, "Hf": 0.0, "In": 0.02}, "lowest_empty_state_shares": {"Si": 0.03, "O": 0.56, "Hf": 0.05, "In": 0.36}, "threshold_shift_V": 0.613, "largest_force_left_eV_per_angstrom": 0.299, "dopants": {"In": {"effective_coordination_number": 4.69, "oxygen_bond_angstrom": 2.144, "share_of_its_oxygens_on_Si": 0.5, "share_of_its_oxygens_on_Hf": 0.57}}, "Si_O_Si_bridges": 41, "oxygens_on_one_Si": 14, "O_O_bonds": 0}, "structure_from_the_learned_potentials": {"cell_angstrom": [10.5, 10.5, 29.0], "elements": "Si O O Si Si Si Si O O Si Si O Si O O O O O O Si O O Si O O O O Si O Si O Si O O O O O O Si O O O Si O Si O Si Si O Si O Si Si O O Si O O O O O O O Si O Si O O O O O O O O O Hf Hf Hf O O O Hf O Hf O Hf O Hf Hf Hf O O O Hf O O Hf Hf O O Hf Hf O O O Hf O O Hf O O Hf O O O O O Hf Hf O O Hf O O Hf O O Hf Hf O O O O O O O O O O O Hf O O O In O O In O O O In O O In In O In O O O In In O", "tags": "00011000001101010111011001100101111101110100111110001101111001001010101012121222221222212211211211212121112211121121212211221222211121121121112211111111111111111111", "positions_angstrom": [[0.76, 0.581, 5.897], [4.452, 4.374, 8.063], [8.65, 3.185, 6.786], [2.13, 10.068, 15.744], [8.494, 5.331, 10.01], [4.683, 7.5, 6.597], [5.706, 1.906, 5.99], [0.191, 9.733, 6.604], [2.17, 0.05, 5.245], [8.631, 1.666, 6.197], [2.295, 4.856, 14.318], [5.049, 8.111, 10.496], [9.533, 9.768, 7.746], [8.851, 3.387, 14.772], [4.379, 6.017, 5.984], [0.021, 8.363, 11.17], [1.183, 1.844, 6.823], [5.146, 5.633, 11.906], [7.414, 4.53, 10.947], [8.02, 9.764, 12.679], [5.341, 3.475, 5.725], [5.685, 10.27, 9.403], [6.506, 4.782, 12.31], [3.704, 10.429, 7.5], [3.813, 7.754, 7.953], [2.318, 8.817, 16.844], [9.432, 6.102, 11.047], [9.352, 4.511, 7.39], [2.787, 3.875, 6.086], [9.711, 7.304, 12.094], [4.206, 8.718, 5.606], [10.269, 3.492, 15.458], [10.092, 10.045, 9.249], [6.127, 3.365, 13.011], [0.055, 2.098, 16.25], [6.704, 10.007, 11.747], [7.197, 1.58, 5.447], [4.073, 10.268, 11.601], [3.573, 3.377, 9.139], [3.524, 4.053, 15.008], [8.646, 0.603, 7.44], [3.625, 3.903, 10.654], [1.56, 3.396, 7.034], [2.054, 3.38, 8.579], [3.699, 7.729, 9.587], [0.972, 3.887, 14.385], [10.354, 9.932, 10.844], [3.63, 5.294, 11.449], [2.672, 8.956, 9.829], [7.62, 7.162, 7.745], [9.89, 1.242, 5.204], [4.726, 0.668, 8.53], [5.426, 9.665, 10.875], [7.699, 10.486, 17.566], [8.622, 8.436, 7.742], [2.552, 9.625, 11.312], [7.536, 6.506, 9.257], [3.94, 1.802, 9.376], [0.637, 9.835, 15.187], [9.582, 4.357, 8.986], [0.354, 4.46, 6.755], [1.291, 0.134, 11.236], [4.675, 0.869, 5.27], [4.265, 4.461, 6.439], [9.201, 0.029, 11.822], [3.661, 10.243, 5.875], [3.173, 6.378, 10.304], [8.454, 5.859, 7.161], [10.498, 6.688, 13.327], [5.608, 1.663, 7.607], [7.89, 10.418, 14.209], [6.298, 7.531, 6.858], [2.309, 4.968, 19.915], [6.593, 1.551, 23.794], [7.722, 8.714, 19.82], [5.155, 1.55, 22.268], [6.212, 1.562, 18.269], [10.411, 5.045, 22.264], [6.268, 10.299, 21.981], [9.038, 5.044, 23.732], [3.742, 6.805, 21.788], [10.405, 1.549, 22.265], [5.62, 1.661, 16.057], [5.153, 8.551, 22.274], [3.74, 10.303, 21.785], [7.741, 10.298, 23.366], [9.0, 3.29, 21.78], [3.5, 6.667, 19.702], [7.743, 6.798, 23.366], [7.744, 3.295, 23.364], [2.361, 0.924, 16.657], [3.45, 9.897, 14.79], [3.782, 8.555, 23.746], [0.755, 5.032, 18.434], [7.607, 5.008, 19.887], [8.993, 6.8, 21.781], [3.698, 10.297, 19.733], [8.9, 10.329, 19.578], [1.341, 8.55, 23.793], [10.118, 5.164, 20.135], [2.491, 6.8, 23.37], [8.634, 3.254, 19.72], [6.276, 3.298, 21.973], [10.189, 1.439, 20.053], [7.21, 6.793, 18.246], [3.462, 3.264, 19.648], [1.027, 3.297, 21.973], [6.599, 5.046, 23.794], [0.805, 1.701, 18.107], [5.42, 8.415, 16.45], [4.556, 6.388, 17.974], [2.492, 3.298, 23.367], [4.915, 1.614, 20.123], [4.767, 3.211, 18.066], [1.02, 6.8, 21.98], [4.874, 8.437, 20.08], [1.018, 10.301, 21.979], [8.66, 6.817, 19.682], [2.488, 10.301, 23.37], [9.034, 8.55, 23.736], [2.418, 8.653, 19.688], [3.532, 7.152, 16.424], [3.784, 1.55, 23.742], [3.749, 3.296, 21.784], [6.222, 5.032, 18.281], [6.268, 6.801, 21.982], [1.347, 5.047, 23.793], [10.405, 8.55, 22.266], [5.16, 5.047, 22.269], [2.087, 6.654, 18.061], [7.336, 3.269, 18.067], [10.204, 8.587, 20.122], [8.99, 10.3, 21.779], [4.868, 5.01, 20.08], [4.447, 6.684, 14.756], [6.594, 8.549, 23.796], [2.418, 1.364, 19.45], [10.413, 10.196, 17.99], [1.341, 1.553, 23.794], [7.601, 1.421, 19.792], [0.894, 8.396, 18.454], [10.128, 3.311, 18.45], [3.787, 5.049, 23.738], [9.034, 1.544, 23.739], [3.611, 2.593, 16.347], [5.954, 8.727, 13.846], [8.643, 7.892, 15.735], [5.658, 10.233, 15.246], [7.224, 5.633, 13.524], [8.419, 8.177, 12.657], [10.085, 6.866, 18.176], [6.238, 8.652, 18.342], [2.678, 5.262, 12.774], [6.443, 5.177, 16.241], [10.246, 6.636, 15.289], [6.875, 3.704, 14.868], [10.35, 4.861, 16.448], [9.155, 9.997, 15.872], [2.12, 3.399, 17.907], [2.386, 8.476, 12.427], [4.949, 10.419, 18.198], [4.046, 8.174, 13.407], [6.681, 7.031, 15.019], [1.969, 6.218, 15.273]]}, "structure_after_r2SCAN": {"cell_angstrom": [10.5, 10.5, 29.0], "elements": "Si O O Si Si Si Si O O Si Si O Si O O O O O O Si O O Si O O O O Si O Si O Si O O O O O O Si O O O Si O Si O Si Si O Si O Si Si O O Si O O O O O O O Si O Si O O O O O O O O O Hf Hf Hf O O O Hf O Hf O Hf O Hf Hf Hf O O O Hf O O Hf Hf O O Hf Hf O O O Hf O O Hf O O Hf O O O O O Hf Hf O O Hf O O Hf O O Hf Hf O O O O O O O O O O O Hf O O O In O O In O O O In O O In In O In O O O In In O", "tags": "00011000001101010111011001100101111101110100111110001101111001001010101012121222221222212211211211212121112211121121212211221222211121121121112211111111111111111111", "positions_angstrom": [[0.76, 0.581, 5.897], [4.452, 4.374, 8.063], [8.65, 3.185, 6.786], [2.438, 10.046, 15.397], [8.537, 5.332, 9.958], [4.683, 7.5, 6.597], [5.706, 1.906, 5.99], [0.191, 9.733, 6.604], [2.17, 0.05, 5.245], [8.631, 1.666, 6.197], [2.48, 4.632, 14.199], [5.133, 8.102, 10.521], [9.533, 9.768, 7.746], [9.048, 3.168, 14.441], [4.379, 6.017, 5.984], [0.253, 8.288, 11.143], [1.183, 1.844, 6.823], [5.198, 5.612, 11.804], [7.437, 4.467, 10.787], [8.177, 9.694, 12.547], [5.341, 3.475, 5.725], [5.718, 10.213, 9.3], [6.621, 4.718, 12.18], [3.704, 10.429, 7.5], [3.813, 7.754, 7.953], [2.606, 8.68, 16.377], [9.509, 6.073, 10.978], [9.352, 4.511, 7.39], [2.787, 3.875, 6.086], [9.89, 7.235, 12.032], [4.206, 8.718, 5.606], [10.419, 3.265, 15.225], [10.184, 9.99, 9.23], [6.205, 3.317, 12.846], [0.11, 1.865, 16.076], [6.906, 10.015, 11.571], [7.197, 1.58, 5.447], [4.248, 10.355, 11.525], [3.586, 3.337, 9.09], [3.78, 3.826, 14.711], [8.646, 0.603, 7.44], [3.69, 3.828, 10.608], [1.56, 3.396, 7.034], [2.054, 3.38, 8.579], [3.75, 7.733, 9.575], [1.2, 3.613, 14.244], [10.551, 9.862, 10.812], [3.662, 5.21, 11.352], [2.789, 8.97, 9.888], [7.62, 7.162, 7.745], [9.89, 1.242, 5.204], [4.726, 0.668, 8.53], [5.555, 9.704, 10.811], [8.06, 10.385, 17.334], [8.622, 8.436, 7.742], [2.758, 9.615, 11.406], [7.556, 6.528, 9.261], [3.924, 1.769, 9.372], [0.944, 9.895, 14.827], [9.582, 4.357, 8.986], [0.354, 4.46, 6.755], [1.457, 0.07, 11.29], [4.675, 0.869, 5.27], [4.265, 4.461, 6.439], [9.396, -0.034, 11.778], [3.661, 10.243, 5.875], [3.25, 6.358, 10.267], [8.454, 5.859, 7.161], [10.641, 6.569, 13.266], [5.608, 1.663, 7.607], [8.015, 10.358, 14.068], [6.298, 7.531, 6.858], [2.747, 4.833, 19.571], [7.044, 1.417, 23.448], [8.129, 8.567, 19.496], [5.606, 1.416, 21.922], [6.613, 1.425, 17.964], [10.862, 4.911, 21.918], [6.719, 10.165, 21.635], [9.489, 4.91, 23.386], [4.193, 6.671, 21.443], [10.856, 1.415, 21.919], [6.014, 1.585, 15.721], [5.604, 8.417, 21.928], [4.191, 10.169, 21.44], [8.192, 10.164, 23.02], [9.451, 3.156, 21.435], [3.93, 6.543, 19.366], [8.194, 6.664, 23.02], [8.195, 3.161, 23.018], [2.607, 0.814, 16.479], [3.779, 10.204, 14.515], [4.233, 8.421, 23.4], [1.177, 4.915, 18.074], [8.055, 4.893, 19.55], [9.444, 6.666, 21.435], [4.103, 10.199, 19.391], [9.28, 10.184, 19.26], [1.792, 8.416, 23.447], [10.601, 5.171, 19.776], [2.942, 6.666, 23.024], [8.996, 3.112, 19.406], [6.728, 3.164, 21.627], [10.605, 1.256, 19.744], [7.605, 6.673, 17.915], [3.864, 3.14, 19.313], [1.478, 3.163, 21.627], [7.05, 4.912, 23.448], [1.164, 1.57, 17.867], [5.712, 8.297, 16.137], [4.926, 6.213, 17.62], [2.944, 3.164, 23.021], [5.354, 1.484, 19.788], [5.142, 3.074, 17.731], [1.471, 6.666, 21.634], [5.298, 8.326, 19.722], [1.469, 10.167, 21.634], [9.101, 6.699, 19.322], [2.94, 10.167, 23.024], [9.485, 8.416, 23.39], [2.826, 8.612, 19.31], [3.85, 7.011, 16.103], [4.235, 1.416, 23.396], [4.2, 3.162, 21.439], [6.626, 4.919, 17.947], [6.72, 6.667, 21.636], [1.798, 4.913, 23.447], [10.856, 8.416, 21.92], [5.611, 4.913, 21.923], [2.482, 6.586, 17.826], [7.726, 3.13, 17.753], [10.622, 8.415, 19.771], [9.441, 10.166, 21.433], [5.306, 4.896, 19.752], [4.729, 6.459, 14.5], [7.045, 8.415, 23.45], [2.824, 1.28, 19.188], [10.771, 10.072, 17.682], [1.792, 1.419, 23.449], [8.004, 1.294, 19.509], [1.3, 8.308, 18.094], [10.571, 3.204, 18.277], [4.238, 4.915, 23.392], [9.485, 1.41, 23.393], [3.962, 2.367, 16.038], [6.211, 8.535, 13.529], [8.913, 7.908, 15.51], [5.859, 10.097, 14.862], [7.424, 5.617, 13.251], [8.597, 8.122, 12.534], [10.486, 6.773, 17.707], [6.654, 8.552, 17.971], [2.749, 5.195, 12.673], [6.845, 5.033, 15.938], [10.431, 6.508, 15.254], [7.062, 3.391, 14.686], [10.477, 4.621, 16.224], [9.514, 10.07, 15.589], [2.478, 3.269, 17.562], [2.775, 8.432, 12.494], [5.301, 10.332, 17.816], [4.588, 7.557, 12.784], [7.031, 6.948, 14.803], [2.194, 5.925, 15.224]]}, "run_times": ["melt and quench of 2 cells with the learned potential PET-MAD, 64 runs (164 atoms): 2,241 to 4,167 s each on 4 vCPUs (AMD EPYC, Intel Xeon).", "r²SCAN relaxation, 127 runs (164 atoms): 98 to 1,196 s each on 16 vCPUs (AMD EPYC, Intel Xeon).", "HSE06 single point, 4 runs (164 atoms): 420 to 508 s each on 16 vCPUs (AMD EPYC)."]}